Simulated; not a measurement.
{"formula": "Rb2TlTeS", "space_group": "P2_1/m", "property": "optical response and colour of a metal", "method": {"name": "r²SCAN+rVV10", "program": "dft", "known_error": "In our tests on 21 metals, its reflectance near 633 nm missed the measured one by 4 percentage points in the median, but by 19 to 28 in copper, TiN and AuAl₂, and in an earlier test by 38 in VN."}, "notes": ["The spectrum is that of independent particles, without local fields or spin–orbit coupling. The free electrons' damping isn't calculated, but taken as 0.1 eV. The transitions between bands are smeared by 0.1 eV, and their lifetimes, which would smooth peaks and dips, are left out.", "A reflectance is a flat surface's at normal incidence, and the colour is that of its mirror reflection in daylight. They and ε are means over polarisations. The film is free-standing and has that mean ε, and the sunlight is AM1.5G. The sphere is far smaller than the wavelength, and a value for a range is a mean over photon energy. The dip is the lowest clear local minimum from 390 to 750 nm, and its place is only rough.", "The lowest plasmon is taken as the first energy at which ε₁ rises through zero with an ε₂ under 2, or under 5 if that zero is sharp. The strongest peak of energy loss can lie far higher."], "caution": "Some of these results are doubtful; see the notes after them.", "structure": {"cell": {"a": 7.73, "b": 5.582, "c": 8.314, "beta": 92.32}, "sites": [["Rb", "2e", 0.1316, 0.25, 0.4504], ["Rb", "2e", 0.2161, 0.25, 0.999], ["Tl", "2e", 0.5524, 0.25, 0.6743], ["Te", "2e", 0.5998, 0.25, 0.2939], ["S", "2e", 0.8722, 0.25, 0.7674]], "relaxed_in": "r²SCAN+rVV10", "starting_structure": "a calculated one from the Alexandria database"}, "values": {"unscreened_plasma_energy_of_free_electrons_eV": 2.68, "least_unscreened_plasma_energy_over_polarisations_eV": 0.12, "polarisation_of_plasmon_and_onset": "in the direction in which the crystal conducts best", "lowest_plasmon_eV": 1.85, "interband_onset_eV": 2.03, "width_of_clear_window_above_plasmon_eV": 0.18, "reflectance_percent": {"450 nm": 21, "550 nm": 17, "633 nm": 15, "650 nm": 16}, "permittivity_at_633_nm": {"ε1": 4.7, "ε2": 1.1}, "dip_in_reflectance": {"wavelength_nm": 630, "reflectance_percent": 15}, "interband_ε2": {"0.5 eV": 0.8, "0.75 eV": 0.69, "1 eV": 0.0, "1.25 eV": 0.06, "1.5 eV": 0.6, "2 eV": 1.1, "3 eV": 3.8, "5 eV": 6.3}, "colour_CIELAB": {"L*": 48, "a*": 1, "b*": -7, "C*": 7}, "sunlight_absorbed_by_an_opaque_piece_percent": 70, "daylight_through_a_10_nm_film_percent": 79, "width_of_hyperbolic_range_eV": 1.46, "absorption_of_a_small_sphere_in_water_um2_per_um3": {"400 to 700 nm": 7.9, "700 to 1350 nm": 13}, "mean_interband_ε2_from_800_to_2500_nm": 0.48}, "ground_state": {"method": "r²SCAN+rVV10", "program": "dft", "energy_above_hull_meV_per_atom": 18, "magnetic_order": "none"}, "notes_on_the_results": {"notes": ["The free electrons' plasma energy is 2.68 eV (4.6 along b, 0.2 at 24° from a and 0.1 at 21° from c). The plasmon is given for light polarised in the direction in which the crystal conducts best. With the transitions between bands, the lowest plasmon lies at 1.85 eV, where that polarisation's ε₁ rises through zero and ε₂, with the free electrons' part, is 0.88.", "Up to 8 eV, the mean ε₂ of the transitions between bands has local peaks of 1.9 at 0.6 eV, 4.3 at 3.7 eV and 6.5 at 4.9 eV. For light polarised in the direction in which the crystal conducts best, the ε₂ of the transitions between bands first reaches 1 at 2.03 eV. It stays under 1 from the plasmon up to 2.03 eV, which is a clear window of 0.18 eV.", "At 633 nm, by axis, ε is 0.94 + 1.0i along b, 6.4 + 1.3i at 42° from a and 6.9 + 1.0i at 45° from c. Depending on the polarisation, the reflectance runs from 5 to 20%, a contrast of 15 points.", "Between 0.5 and 5 eV, a small sphere of it in water absorbs with its most prominent peak at 1.51 eV, where its cross-section for each volume is 52 μm² per μm³ and ε is −3.5 + 1.1i for the polarisation that absorbs most. The sphere's plasmon needs ε₁ near −3.5 and a small ε₂.", "From 0.3 eV, the lowest energy that is looked at, to 1.76 eV the crystal is hyperbolic: ε₁ is negative for one polarisation and positive for another, and in both larger in size than ε₂. The loss matters least at 1.10 eV, where ε is −12 + 1.6i along b and 6.0 + 0.00i at 6° from a. Its upper end is set by the negative ε₁, and just beyond it ε is −0.80 + 0.88i along b.", "Its free electrons move almost only along one direction. Such a metal often opens a gap by a Peierls distortion, which needs a larger cell or less symmetry than the relaxation allows.", "The remaining notes are on the crystal's structure and ground state.", "The crystal's relaxation moved far from the starting structure."]}, "run_times": {"this_property": ["r²SCAN+rVV10 single point with independent-particle optics (10 atoms, 180 k-points, 45-point k-mesh for the optics, 149 bands, k·p interpolation between the k-points): 38 s on 16 vCPUs (Intel Xeon)."]}}